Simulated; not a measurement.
{"formula": "Y2Zr3Sn4", "space_group": "P2_1/c", "property": "electric field gradients and quadrupole couplings", "method": {"name": "r²SCAN", "program": "dft", "known_error": "In our tests on 74 crystals, 83 quadrupole couplings of various elements lay typically 10% from the measured ones, and within 25% four times in five, though small ones can be far off."}, "notes": ["The gradients are for atoms at rest. Vzz is the tensor's principal value of largest size. A coupling is the size of eQVzz/h, for the isotope's tabulated quadrupole moment Q (Stone, IAEA, INDC(NDS)-0833, 2021). A site's number counts its element's sites in the structure's order.", "Spin–orbit coupling is left out, which can move the gradients at and beside Sn. In our tests it moved some heavy elements' by next to nothing, and Bi's in Bi₂Se₃ by over half."], "caution": "Some of these results are doubtful; see the notes after them.", "values": {"sites": {"Y": {"Vzz_1e21_V_per_m2": -2.18, "asymmetry": 0.67}, "Zr1": {"Vzz_1e21_V_per_m2": 4.64, "asymmetry": 0.31, "Vzz_axis": "at 87° to its shortest bond (to Sn)", "isotope": "91Zr", "quadrupole_coupling_size_MHz": 19.7, "highest_NQR_line_MHz": 5.81}, "Zr2": {"Vzz_1e21_V_per_m2": 3.34, "asymmetry": 0.23, "Vzz_axis": "at 55° to its shortest bond (to Sn)", "isotope": "91Zr", "quadrupole_coupling_size_MHz": 14.2, "highest_NQR_line_MHz": 4.21}, "Sn1": {"Vzz_1e21_V_per_m2": 12.2, "asymmetry": 0.57}, "Sn2": {"Vzz_1e21_V_per_m2": 11.5, "asymmetry": 0.95}}}, "structure": {"cell": {"a": 7.871, "b": 7.862, "c": 7.672, "beta": 110.36}, "sites": [["Y", "4e", 0.3141, 0.1705, 0.4426], ["Zr", "2a", 0, 0, 0], ["Zr", "4e", 0.246, 0.6746, 0.2537], ["Sn", "4e", 0.015, 0.1362, 0.6403], ["Sn", "4e", 0.4165, 0.5355, 0.651]], "relaxed_in": "r²SCAN", "starting_structure": "a calculated one from the Alexandria database"}, "ground_state": {"method": "r²SCAN", "program": "dft", "energy_above_hull_meV_per_atom": 0, "magnetic_order": "none"}, "notes_on_the_results": {"notes": ["At Y, Sn1 and Sn2, a coarser mesh of k-points may change the gradient by up to a quarter, or by 0.04 × 10²¹ V/m² where it is small.", "Where the asymmetry is near 1, Vzz's sign and axis say little."]}, "run_times": {"this_property": ["r²SCAN single point with electric field gradients, 2 runs (18 atoms): 20 s (192 k-points) and 34 s (392 k-points) on 16 vCPUs (AMD EPYC)."]}}